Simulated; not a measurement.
{"formula": "Pt2MnGa", "space_group": "I4/mmm", "property": "plasma frequency and Fermi velocity", "method": {"name": "r²SCAN", "program": "The DFT code and BoltzTraP2 26.3.1", "known_error": "In our tests on 28 metals, its plasma frequencies missed the measured ones by 13% in the median and were mostly too high, most of all in the magnets Fe and FeSn, at 1.7 and 2.6 times the measured."}, "notes": ["BoltzTraP2 interpolated the bands from 301 irreducible k-points. The sums over the Fermi surface are at 300 K, without spin–orbit coupling. The plasma frequency is Drude's, unscreened. All electrons are taken to have one mean free path λ, which isn't calculated. Correlations that make electrons heavier are left out.", "These are the figures of the magnetic order that is given, and can change much with that order.", "The remaining notes are on the crystal's structure and ground state.", "r²SCAN can give a metal moments that are too large, or that the real one lacks, and can choose the wrong order."], "caution": "The crystal's structure or ground state is in some doubt; see the notes after the results.", "values": {"plasma_frequency_eV": 6.06, "rms_fermi_velocity_1e5_m_per_s": 8.63, "resistivity_times_mean_free_path_1e-16_ohm_m2": 12.5, "lowest_plasma_frequency_eV": 4.68, "highest_plasma_frequency_eV": 8.14, "resistivity_times_mean_free_path_along_best_axis_1e-16_ohm_m2": 6.59, "resistivity_times_mean_free_path_along_worst_axis_1e-16_ohm_m2": 22.8, "spin_polarisation_of_current_percent": 39}, "structure": {"cell": {"a": 4.01, "c": 7.286}, "sites": [["Pt", "4d", 0, 0.5, 0.25], ["Mn", "2a", 0, 0, 0], ["Ga", "2b", 0, 0, 0.5]], "relaxed_in": "r²SCAN", "starting_structure": "a calculated one from the Open Quantum Materials Database"}, "ground_state": {"method": "r²SCAN", "program": "dft", "energy_above_hull_meV_per_atom": 31, "magnetic_order": "ferromagnetic"}, "notes_on_the_results": {"notes": ["The plasma frequency is 4.68 eV in the ab plane and 8.14 along c, with a root mean square of 6.06.", "The resistivity times λ is 22.8 × 10⁻¹⁶ Ω m² in the ab plane and 6.59 along c, with a harmonic mean of 12.5.", "The mean plasma frequency is 5.06 eV for the majority spin and 3.34 eV for the minority spin, which add in squares. In these sums the two spins have 0.11 and 0.16 states per eV and atom, with root-mean-square velocities of 11.3 and 6.16 × 10⁵ m/s. With one relaxation time, the current's spin polarisation is 39%, in favour of the majority spin.", "The remaining notes are on the crystal's structure and ground state.", "Learned potentials relaxed some other structures of this formula and put them higher, and DFT didn't calculate them, so one may still be lower."]}, "run_times": {"this_property": ["r²SCAN single point with band energies, 3 runs (4 atoms, 3,456 k-points, spin-polarised): from 9 s (bands at 163 k-points) to 12 s (bands at 320 k-points) on 16 vCPUs (AMD EPYC), summing to 32 s.", "BoltzTraP2, band interpolation and Boltzmann transport, 2 runs (4 atoms, 9 bands): 15 s (301 irreducible k-points) and 18 s (163 irreducible k-points) on 4 vCPUs (AMD EPYC).", "Together these used 11 vCPU-minutes."]}}